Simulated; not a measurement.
{"formula": "WO3", "space_group": "Pbcn", "property": "dielectric response", "method": {"name": "r²SCAN perturbation theory, at 0 K", "program": "dft", "known_error": "In our tests against measurements, in r²SCAN, electronic permittivities over 5, in transition metals' compounds, were typically 16% too high (12 crystals), and static ones over 40 were from 6 to 130% too high, the largest worst (8, mostly measured at room temperature)."}, "notes": ["The indices and the reflectance, at normal incidence, hold well below the gap and above the vibrations, and the polarisability is by Clausius and Mossotti's relation. A single permittivity is a mean over directions, and the single index and the reflectance follow from the mean electronic permittivity. The principal indices are listed lowest first, and the birefringence is their spread.", "Tensors have x along a and y in the plane of a and b, and a Born tensor is that of the atom at its site's listed position, with a row for each direction of the field. An element's sites are numbered in the structure's order.", "The listed frequencies are harmonic, at Γ and transverse, with each degenerate set given once, and a negative one is imaginary. Stability away from Γ wasn't calculated.", "The values leave out spin–orbit coupling.", "The remaining notes are on the crystal's structure and ground state.", "A measured crystal that otherwise matches it is reported with a distortion to a lower symmetry, which the calculated one lacks.", "The gap in r²SCAN is typically 20 to 30% too narrow, by our tests."], "caution": "Some of these results are doubtful; see the notes after them.", "structure": {"cell": {"a": 7.338, "b": 7.769, "c": 7.58}, "sites": [["W", "8d", 0.2482, 0.2181, 0.0279], ["O", "8d", 0.0004, 0.2206, 0.9655], ["O", "8d", 0.2144, 0.2424, 0.2594], ["O", "8d", 0.2181, 0.4948, 0.0122]], "relaxed_in": "r²SCAN", "starting_structure": "a calculated one from the Materials Project"}, "values": {"static_permittivity": 89.7, "electronic_permittivity": 5.3, "ionic_permittivity": 84.4, "refractive_index": 2.3, "principal_refractive_indices": [2.156, 2.267, 2.473], "birefringence": 0.317, "reflectance_below_the_gap": 0.156, "electronic_polarisability_Å3_per_formula_unit": 7.6, "static_permittivity_tensor": [[240, 0, 0], [0, 11.0, 0], [0, 0, 18.4]], "electronic_permittivity_tensor": [[6.12, 0, 0], [0, 4.65, 0], [0, 0, 5.14]], "born_charges_e": [{"site": "W", "mean": 8.61, "tensor": [[10.27, 0.88, 1.11], [-0.56, 7.28, 0.17], [-0.76, 0.55, 8.28]]}, {"site": "O1", "mean": -3.33, "tensor": [[-7.64, 1.0, -0.9], [0.48, -1.1, 0.11], [-0.39, 0.09, -1.25]]}, {"site": "O2", "mean": -2.79, "tensor": [[-1.37, -0.14, 0.09], [0.06, -0.98, -0.33], [0.17, -0.76, -6.03]]}, {"site": "O3", "mean": -2.49, "tensor": [[-1.26, -0.15, 0.02], [-0.24, -5.2, -0.17], [-0.04, -0.5, -1.0]]}], "infrared_active_frequencies_cm-1": [78, 92, 192, 193, 218, 231, 233, 262, 274, 278, 280, 284, 300, 316, 317, 323, 339, 349, 352, 353, 371, 371, 386, 410, 597, 702, 757, 790, 793, 863, 987, 1044, 1050], "permittivity_that_each_adds": [0.03, 73.2, 0.0, 1.92, 0.05, 0.59, 0.65, 1.74, 0.17, 0.05, 0.18, 0.37, 0.03, 0.21, 0.14, 0.09, 0.0, 0.52, 0.02, 0.05, 0.47, 0.01, 0.0, 0.06, 1.76, 1.12, 0.14, 0.7, 0.11, 0.0, 0.0, 0.0, 0.0], "other_optical_frequencies_cm-1": [-23, 11, 38, 38, 41, 67, 72, 83, 87, 107, 113, 133, 139, 170, 173, 173, 194, 199, 199, 215, 222, 243, 259, 260, 269, 274, 297, 309, 318, 330, 333, 342, 344, 351, 361, 365, 371, 402, 424, 431, 438, 441, 441, 455, 458, 545, 571, 577, 695, 708, 712, 732, 786, 799, 812, 868, 1013, 1024, 1045, 1077], "highest_polar_longitudinal_frequency_cm-1": 1050}, "measured": ["Measured on WO3 (P21/c): electronic permittivity 5 (300 K).", "Measured on WO3 (P21/c): refractive index 2.5 (single crystal, 298 K, mean of principal indices, modified Chaulnes method).", "Measured on WO3 (P21/c): refractive index 2.3.", "Measured on WO3 (P21/c): size of the birefringence 0.42 (single crystal, 298 K, maximum birefringence, modified Chaulnes method).", "Measured on WO3 (P21/c): static permittivity 300."], "ground_state": {"method": "r²SCAN", "program": "dft", "energy_above_hull_meV_per_atom": 0, "magnetic_order": "none"}, "notes_on_the_results": {"notes": ["Of the 84.4 that the ions add to the mean permittivity, 73.2 comes from the vibration at 92 cm⁻¹ (kinetic energy 63% O and 37% W).", "The lowest optical vibration's kinetic energy is 89% O and 11% W, and the highest one's 99% O.", "The lowest frequency is too near zero to tell whether the crystal would distort, since for such a vibration a real one under 30 cm⁻¹ can't be told from an imaginary one.", "By site, the lowest vibration's kinetic energy is 45% O3, 43% O2 and 11% W.", "The structure's symmetry forbids piezoelectricity."]}, "run_times": {"this_property": ["r²SCAN DFPT Γ-point phonons, permittivity and Born charges with their ground state (32 atoms, 36 k-points, further k-points of its own for the field's response): 3.5 min on 16 vCPUs (AMD EPYC).", "r²SCAN DFPT Γ-point phonons with their ground state (32 atoms, 128 k-points): 3.9 min on 16 vCPUs (AMD EPYC).", "Together these used 2.0 vCPU-hours."]}}